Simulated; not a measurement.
{"formula": "Sr2GdCu2RuO8", "space_group": "P4/mbm", "property": "band gap", "method": {"name": "HSE06, without phonons or spin–orbit coupling", "program": "dft", "known_error": "In our tests HSE06 left no gap in two magnets that are measured to have one of about 1 eV or more."}, "notes": ["The calculation keeps the crystal's symmetry, so it could miss a gap that needs orbitals or charges to order, or atoms to pair.", "Spin–orbit coupling, which is left out, can open a gap in a partly filled 4d or 5d shell.", "The remaining notes are on the crystal's structure and ground state.", "r²SCAN binds monovalent Cu in oxides too weakly against divalent Cu and the metal, by about 0.1 eV for each Cu atom in our test against measurement. So it makes Cu₂O unstable against CuO and Cu, though the real one is stable.", "Without a U, r²SCAN can turn an insulating oxide or halide with moments into a metal.", "r²SCAN can give a metal moments that are too large, or that the real one lacks, and can choose the wrong order."], "caution": "Some of these results are doubtful; see the notes after them.", "structure": {"cell": {"a": 5.413, "c": 11.578}, "sites": [["Sr", "4f", 0, 0.5, 0.1917], ["Gd", "2c", 0, 0.5, 0.5], ["Cu", "4e", 0, 0, 0.3577], ["Ru", "2a", 0, 0, 0], ["O", "4e", 0, 0, 0.1667], ["O", "4g", 0.1848, 0.6848, 0], ["O", "8k", 0.2506, 0.7506, 0.3719]], "relaxed_in": "r²SCAN", "starting_structure": "a calculated one from the Materials Project"}, "values": {"band_gap_eV": 0.0}, "ground_state": {"method": "r²SCAN", "program": "dft", "energy_above_hull_meV_per_atom": 6, "band_gap_eV": 0.0, "magnetic_order": "ferrimagnetic", "kind_of_order_is_decided_in_this_method": false}, "notes_on_the_results": {"notes": ["It isn't counted as a half-metal in HSE06: the majority spin has a gap of 1.42 eV, but the Fermi level lies at or beyond its lower edge.", "HSE06's state is the lower of two that were found with the d or f orbitals filled differently, by 18 meV per atom.", "The remaining notes are on the crystal's structure and ground state.", "Learned potentials relaxed some other structures of this formula and put them higher, and DFT didn't calculate them, so one may still be lower.", "The magnetic order is undecided, since the lowest states are too close to rank with confidence.", "The ground state leaves out spin–orbit coupling, which is strong on Ru, and can change or remove the moments, and with them the order and any gap."]}, "run_times": {"this_property": ["HSE06 single point with band energies, 2 runs (28 atoms, 75 k-points, bands at 4 k-points, spin-polarised): 9.0 to 18 min each on 32 vCPUs (AMD EPYC).", "PBEsol+U single point, 6 runs (28 atoms, 8 k-points, spin-polarised): 17 to 29 s each on 4 vCPUs (AMD EPYC), summing to 2.4 min.", "PBEsol+U search for the lowest filling of the orbitals (28 atoms, 8 k-points, spin-polarised, light settings): 7.0 min on 4 vCPUs (AMD EPYC).", "Together these used 15 vCPU-hours."]}}